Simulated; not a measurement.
{"formula": "SrZn2O3", "space_group": "Immm", "property": "point defect", "of": {"defect": "Li on Sr's site"}, "method": {"name": "DD-RSH-CAM supercell at one k-point, with the atoms held where r²SCAN left them after a search in PBEsol, and corrected for its size", "program": "VASP 6.6.1, with our DFT code for the band gap and the permittivities, and pydefect 0.10.1 for the correction", "known_error": "Four deep acceptors' levels were 0.4 to 1.2 eV deeper than measured."}, "notes": ["Charges from +1 to −1 were calculated, in a supercell of 54 atoms whose images lie 9.6 Å apart. There, at one mean-value k-point, away from Γ, VASP relaxed ten defect structures with PBEsol, and then, with r²SCAN, the best at each charge that the defect held. A relaxation stops, often at its first step in the second functional, once it is predicted to gain under 4 meV more in the first or 8 meV in the second, and that gain is counted. One that runs out of steps may have up to 50 meV left. The size correction (after Kumagai and Oba) uses a static permittivity of 13 to 31 by axis.", "This Li has no valence electron left to give once the defect's charge is −1, so at +1 the further holes are on the host's atoms. Only the nearest neighbours are listed, so longer bonds may be left out.", "In our tests on nine oxides of Zn, Cd or main-group metals, DD-RSH-CAM's gap was always wider than the measured one, by 0.7 eV on average. So this gap may be too wide, and levels may lie nearer one edge or both than is given.", "The remaining notes are on the crystal's structure and ground state.", "The gap of an oxide of Zn, Cd, In or tetravalent Sn in r²SCAN is often half the real one."], "caution": "Some of these results are doubtful; see the notes after them.", "values": {"host_band_gap_eV": 4.38, "stable_charges": [1, -1], "further_charges_may_be_stable": true, "transition_levels": [{"charges": "+1/-1", "above_valence_band_eV": 0.96, "below_conduction_band_eV": 3.42}]}, "structure": {"cell": {"a": 3.322, "b": 4.261, "c": 10.433}, "sites": [["Sr", "2a", 0, 0, 0], ["Zn", "4i", 0, 0, 0.3119], ["O", "2c", 0.5, 0.5, 0], ["O", "4j", 0.5, 0, 0.1986]], "relaxed_in": "r²SCAN", "starting_structure": "a calculated one from the Open Quantum Materials Database"}, "ground_state": {"method": "r²SCAN", "program": "our DFT code", "energy_above_hull_meV_per_atom": 33, "magnetic_order": "none"}, "notes_on_the_results": {"notes": ["VASP then ran DD-RSH-CAM on three of the defect's structures and on the perfect cell, with the atoms held. Those are the states that were stable in r²SCAN or might become so, and the hybrid hasn't tested any other charge. The valence-band top is the perfect cell's highest level, moved by r²SCAN's step from its k-point to the true top, and the gap of 4.4 eV is DD-RSH-CAM's by our DFT code. DD-RSH-CAM's share of exact exchange falls from 100% at short range to 24% at long range, which is the inverse of the crystal's electronic permittivity, and is half way between at 0.3 Å.", "As the Fermi level rises through the gap, the defect's charge goes from +1 to −1. (+1/−1) lies 0.96 eV above the valence-band top and 3.42 eV below the conduction-band bottom. It takes more than one electron at once (negative U), and there the charge 0 lies 0.71 eV higher.", "Counting from the valence-band top, the study from r²SCAN's energies, in HSE06's gap of 3.0 eV, has (0/−1) at 0.13 eV. That puts (0/−1) 2.85 eV below HSE06's conduction-band bottom. That study's energy at a charge of 0 isn't plain r²SCAN's, whose self-interaction tends to spread a carrier. The trapped hole's energy is taken from its orbital, as calculated in the same structure without that carrier.", "At a charge of −1, it has 2 O at 1.95 Å, where Sr had 8 O at 2.66 to 2.70 Å (of which 6 O are now 2.86 to 3.75 Å away), and lies 1.0 Å off the site. At a charge of +1, it has 5 O at 2.01 to 2.64 Å, where Sr had 8 O at 2.66 to 2.70 Å (of which 3 O are now 3.01 to 3.71 Å away), and lies 0.8 Å off the site, and one O atom has moved 1.7 Å towards the defect's site, and two O have formed a bond of 1.54 Å.", "At a charge of +1, DD-RSH-CAM leaves a force of 1.5 eV/Å, net of any in the perfect cell, on an atom, so that state might gain up to some tenths of an eV by relaxing.", "No starting structure put a second hole into the first one's distortion, so a state with two may lie lower than any here, which would deepen its level or add one."]}, "run_times": {"this_property": ["Our DFT code, r²SCAN DFPT permittivity and Born charges with their ground state (6 atoms, 200 k-points, further k-points of its own for the field's response): 25 s on 4 vCPUs (Intel Xeon Platinum 8259CL).", "Our DFT code, RPA@r²SCAN dielectric matrix at one q-point with its ground state (6 atoms, 9 k-points, 663 empty bands, 150 eV screening cutoff): 8 s on 4 vCPUs (AMD EPYC).", "Our DFT code, DD-RSH-CAM single point (6 atoms, 144 k-points): 19 s on 16 vCPUs (AMD EPYC).", "Our DFT code, DD-RSH-CAM's screened stand-in single point with band energies (6 atoms, 144 k-points, bands at 1 k-point): 25 s on 16 vCPUs (AMD EPYC).", "Our DFT code, r²SCAN single point (6 atoms, 144 k-points): 5 s on 4 vCPUs (AMD EPYC).", "Our DFT code, HSE06 single point with band energies (6 atoms, 144 k-points, bands at 1 k-point): 15 s on 16 vCPUs (AMD EPYC).", "Our DFT code, r²SCAN single point with band energies (6 atoms, 243 k-points, bands at 4 k-points): 7 s on 4 vCPUs (AMD EPYC).", "Our DFT code, r²SCAN DFPT Γ-point phonons, permittivity and Born charges with their ground state (6 atoms, 200 k-points, further k-points of its own for the field's response): 13 s on 16 vCPUs (AMD EPYC).", "pydefect, finite-size charge corrections, 19 runs: 2 to 3 s each on 4 vCPUs, summing to 49 s.", "Its runs, timed or not, include those on the perfect crystal, and the semilocal search for the defect's structures."]}}